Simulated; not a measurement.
{"formula": "Rb2CeAcSe4", "space_group": "P2/m", "property": "Bader charges", "method": {"name": "r²SCAN+rVV10, with Bader's analysis of the density", "program": "our DFT code", "known_error": "In our tests on over 100 crystals, our DFT code's and VASP's mean charges of an element differed by 0.01 e in the median, and by about 0.3 e at most, in perchlorates, where our DFT code's match a calculation with all the electrons."}, "notes": ["A Bader charge is not an oxidation state: in a salt it's usually smaller, and in an alloy it also counts how the atoms share the space.", "Our own script averages the atoms' charges, and gives any maximum of the density on a bond between two like atoms of a non-metal or metalloid to those atoms.", "The values leave out spin–orbit coupling.", "The remaining notes are on the crystal's structure and ground state.", "r²SCAN leaves the 4f electron of trivalent Ce at the Fermi level, which can make an insulator a metal. A partly filled 4f shell has several states in r²SCAN, and a calculation can end in one that is up to 0.1 eV per atom above the lowest.", "r²SCAN+rVV10 can choose the wrong magnetic order, or give one to a crystal that really has none."], "caution": "The crystal's structure or ground state is in some doubt; see the notes after the results.", "structure": {"cell": {"a": 7.775, "b": 4.487, "c": 8.308, "beta": 108.19}, "sites": [["Rb", "1a", 0, 0, 0], ["Rb", "1e", 0.5, 0.5, 0], ["Ce", "1f", 0, 0.5, 0.5], ["Ac", "1g", 0.5, 0, 0.5], ["Se", "2m", 0.2262, 0, 0.7045], ["Se", "2n", 0.2544, 0.5, 0.2907]], "relaxed_in": "r²SCAN+rVV10", "starting_structure": "a calculated one from the Alexandria database"}, "values": {"mean_charges_e": {"Rb": 0.79, "Ce": 1.83, "Ac": 2.0, "Se": -1.35}, "mean_basin_volumes_Å3": {"Rb": 29.4, "Ce": 22.0, "Ac": 26.0, "Se": 42.2}}, "ground_state": {"method": "r²SCAN+rVV10", "program": "our DFT code", "energy_above_hull_meV_per_atom": 6, "magnetic_order": "antiferromagnetic", "kind_of_order_is_decided_in_this_method": false}, "notes_on_the_results": {"notes": ["The remaining notes are on the crystal's structure and ground state.", "The magnetic order is undecided, since the lowest states are too close to rank with confidence.", "The gap depends on the order: in r²SCAN+rVV10 and on the same k-points, another state, with a net moment of 1.0 μB per formula unit, has a gap that is 0.08 eV narrower.", "Beside the open 4f shell of trivalent Ce, the gap in r²SCAN+rVV10 usually opens at the 4f levels, and one of this size was typically a third of HSE06's in our tests."]}, "run_times": {"this_property": ["Our DFT code, r²SCAN+rVV10 single point with Bader charges (16 atoms, 72 k-points, spin-polarised): 94 s on 16 vCPUs (Intel Xeon)."]}}